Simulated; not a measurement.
{"material": "amorphous La₅₆Al₄₄ oxide", "nominal_atomic_percent": {"Al": 17.6, "La": 22.4, "O": 60.0}, "how_its_cells_were_made": "The learned potential PET-MAD-S 1.6 cooled 6 melts of about 100 atoms (starting temperature 3500 to 4000 K) at 77 to 88 K/ps, with its pressure corrected to DFT's, to 45% of their starting temperature, and then to 300 K in a few ps. VASP, in r²SCAN+rVV10 without spin, then relaxed each glass's atoms and volume at 0 K. Springs kept the hot anions from pairing. So fast a quench leaves more disorder than a real glass has, and the composition may really crystallise or unmix.", "cell": "Number 2 of 6. One cell's values scatter about the glass's.", "atoms_in_the_cell": {"Al": 17, "La": 23, "O": 60}, "structure": {"method": "A learned potential's quench, last relaxed in r²SCAN+rVV10 by our DFT code.", "cubic_cell_side_angstrom": 11.349, "positions_angstrom": {"Al": [[0.53, 7.84, 4.77], [2.2, 0.68, 4.95], [7.98, 1.07, 6.86], [2.62, 3.62, 6.71], [6.97, 6.49, 9.05], [0.35, 5.73, 7.46], [5.53, 8.46, 5.48], [7.08, 9.84, 0.42], [3.57, 10.06, 7.43], [8.74, 7.51, 11.11], [9.57, 0.31, 1.73], [0.01, 10.28, 3.8], [10.15, 6.19, 2.34], [3.36, 6.15, 5.41], [10.14, 10.38, 6.6], [1.25, 2.73, 9.79], [4.24, 0.44, 2.48]], "La": [[6.81, 6.88, 3.08], [0.71, 4.55, 4.06], [0.34, 8.7, 0.98], [3.26, 10.48, 10.62], [1.61, 1.76, 1.49], [7.02, 9.77, 8.35], [3.57, 6.77, 9.1], [10.37, 0.3, 9.95], [10.73, 5.29, 10.37], [0.31, 8.68, 8.62], [6.72, 1.57, 1.01], [7.52, 10.49, 3.88], [4.47, 2.44, 9.26], [4.98, 1.14, 5.97], [4.53, 3.56, 3.12], [8.5, 3.28, 3.98], [9.0, 7.07, 6.19], [2.48, 5.52, 0.83], [8.17, 3.23, 8.8], [11.07, 2.12, 6.68], [6.04, 5.07, 0.12], [5.88, 4.68, 6.3], [3.46, 8.48, 2.82]], "O": [[7.8, 8.82, 10.52], [8.19, 6.01, 10.3], [4.64, 6.01, 2.05], [9.34, 9.14, 7.55], [6.87, 11.15, 6.2], [6.05, 2.92, 4.81], [10.61, 6.84, 3.94], [1.06, 3.84, 11.14], [10.86, 2.54, 9.28], [4.23, 0.03, 8.43], [3.28, 4.44, 5.0], [2.56, 8.01, 0.52], [4.94, 6.83, 4.97], [4.3, 3.11, 7.08], [0.22, 7.21, 6.49], [6.89, 9.0, 1.95], [6.67, 3.82, 2.03], [10.04, 5.37, 7.99], [3.98, 4.75, 10.56], [4.25, 1.84, 1.34], [7.27, 8.35, 4.97], [10.86, 1.04, 0.84], [3.56, 5.84, 7.11], [5.91, 0.4, 2.91], [3.13, 10.66, 1.73], [4.97, 9.45, 4.16], [10.08, 10.24, 2.62], [3.48, 1.24, 3.85], [9.93, 4.52, 2.6], [1.07, 6.28, 9.02], [10.72, 2.97, 4.66], [0.84, 0.43, 3.92], [1.09, 8.95, 3.33], [2.19, 3.81, 2.41], [10.38, 7.71, 10.52], [10.91, 9.41, 5.28], [2.11, 6.98, 4.54], [2.68, 9.04, 8.59], [5.71, 10.72, 11.09], [7.71, 5.53, 4.81], [8.42, 11.1, 0.48], [11.32, 11.04, 7.73], [8.84, 7.01, 1.47], [2.0, 2.09, 5.94], [1.02, 4.48, 6.48], [4.98, 9.03, 7.04], [0.71, 10.03, 10.51], [6.53, 2.95, 10.52], [9.34, 0.33, 5.79], [6.53, 4.89, 8.49], [0.24, 6.33, 1.29], [5.63, 7.07, 10.0], [8.54, 0.5, 8.5], [2.9, 10.78, 5.97], [8.51, 1.25, 2.72], [6.52, 2.0, 7.7], [8.68, 2.74, 6.6], [2.12, 1.34, 10.51], [7.25, 7.45, 7.67], [2.22, 3.24, 8.47]]}}, "density": {"method": "The volume that VASP's r²SCAN+rVV10 gave after the learned potential's quench.", "known_error": "It was 4% from the measured density (root mean square) in 45 oxide glasses and dense films.", "g_per_cm3": 5.24}, "thermal_conductivity": {"method": "Calculated by the harmonic theory of Allen and Feldman, in r²SCAN+rVV10 without spin, by our plane-wave PAW DFT code. That relaxed the cell's atoms again at its volume, to 0.003 eV/Å, and found its force constants by perturbation theory, at 500 eV and Γ. They were interpolated to 4×4×4 wavevectors, with the long-ranged forces of the Born charges. A mode's diffusivity sums its couplings to the others by the heat flux, and we gave that sum's delta function a Gaussian's standard deviation of 1 meV, which is four spacings of the lower half of the modes. The modes have Bose–Einstein statistics, and the structure is frozen at every temperature. Anharmonicity, the long free paths of sound waves, any electrons' heat and a film's interfaces are left out.", "known_error": "It usually reads low, and it failed its check on films. For about 55 bulk oxide glasses at room temperature, it gave a median 0.8 of the measured value, and 0.65 to 1.1 for eight in ten. About a quarter of those were measured as diffusivities, which we multiplied by our own heat capacities. For 19 oxide and nitride films the median was 0.8 too, but that range was 0.5 to 1.6, and it predicted the changes between one laboratory's films no better than assuming none. In–Zn and In–Ga–Zn oxides read 0.45 to 0.75, and no oxide of Hf or Zr could be checked. Other temperatures are nearly unchecked, and the cold values can be much lower still, as Si₃N₄'s was at 100 K.", "at_300_k_w_per_m_k": 0.78, "along_x_y_and_z_at_300_k_w_per_m_k": [0.776, 0.759, 0.803], "by_temperature_w_per_m_k": {"100 K": 0.409, "150 K": 0.558, "200 K": 0.661, "250 K": 0.731, "300 K": 0.78, "400 K": 0.839, "500 K": 0.871, "600 K": 0.891}}, "dielectric_response": {"method": "Perturbation theory in r²SCAN+rVV10 by our DFT code, on a shifted 2×2×2 mesh, with the ions' part from the harmonic modes at Γ. One soft mode can dominate that part in a cell.", "known_error": "These weren't themselves checked against measurements. In 356 oxide cells both constants were a median 2% above those of a method in VASP, whose static constant erred by about 25% against measured oxides. That one was 1.6 to 1.8 times too high for five of nine films with much La or Zr, and only 0.4 to 0.6 of the four highest measured constants, those of Nb₂O₅, SrTa₂O₆, LaLuO₃ and a bismuth borate.", "electronic_dielectric_constant": 3.73, "static_dielectric_constant": 21.5, "mean_born_charges_e": {"Al": 2.65, "La": 4.0, "O": -2.28}}, "run_times": ["r²SCAN+rVV10 relaxation, perturbation theory with a field and Allen–Feldman sums in our DFT code (100 atoms): 531 s on 16 vCPUs (AMD EPYC)."]}